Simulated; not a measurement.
{"formula": "Y6Pd2Ag", "space_group": "Immm", "property": "vacancy", "of": {"defect": "Ag vacancy", "site": ["Ag", "2d", 0.5, 0, 0.5], "charge": 0}, "method": {"name": "r²SCAN supercell, relaxed in a fixed cell", "program": "dft", "known_error": "In 25 pure metals the vacancy's energy was 0.3 eV from the measured one on average and up to 1.1 eV off; no alloy or metallic compound was checked, and of magnetic compounds only two oxides, whose O vacancies were 0.3 and 0.9 eV too high."}, "notes": ["It is in a supercell of 54 atoms that repeats every 9.7 Å.", "In the compound the chemical potential of Ag is at most its element's, and wherever it is lower, the vacancy costs less by as much.", "An element's sites are numbered in the order in which the structure lists them."], "structure": {"cell": {"a": 9.47, "b": 9.743, "c": 10.259}, "sites": [["Y", "8l", 0, 0.31, 0.2391], ["Y", "8m", 0.1992, 0, 0.1705], ["Y", "8n", 0.2852, 0.321, 0], ["Pd", "4g", 0, 0.1579, 0], ["Pd", "4i", 0, 0, 0.3674], ["Ag", "2b", 0, 0.5, 0.5], ["Ag", "2d", 0.5, 0, 0.5]], "relaxed_in": "r²SCAN", "starting_structure": "a calculated one from the Alexandria database"}, "values": {"formation_energy_with_its_atom_put_in_its_element_eV": 1.33, "the_same_with_no_atom_moved_eV": 1.39, "element_as": "fcc Ag (space group Fm-3m)", "change_of_net_moment_muB": 0.0}, "ground_state": {"method": "r²SCAN", "program": "dft", "energy_above_hull_meV_per_atom": 20, "magnetic_order": "none"}, "notes_on_the_results": {"notes": ["Of the sites that DFT relaxed, the cheapest is Ag2.", "Relaxing moves the nearest atoms: 8 Y by between 0.13 Å inwards and 0.06 Å outwards; 2 Pd by 0.05 Å outwards.", "A learned potential (PET-OMat) gave DFT its first guesses, and found no other low minimum by pushing the atoms around this vacancy. Also relaxed: Ag1, 0.78 eV higher (its largest move is Y's 0.13 Å). That comparison is only on the relaxation's coarser k-points."]}, "run_times": {"this_property": ["The learned potential PET-OMat, relaxations of a supercell with a vacancy (53 atoms, 2 defect positions): 29 s on 16 vCPUs (Intel Xeon).", "r²SCAN relaxation in a fixed cell, 4 runs (15 k-points): from 23 s (54 atoms, 4 steps) to 3.0 min (53 atoms, spin-polarised, 4 steps) on 16 vCPUs, summing to 4.8 min.", "r²SCAN single point, 10 runs: from 46 s (53 atoms, 15 k-points) to 4.6 min (53 atoms, 15 k-points, spin-polarised) on 16 vCPUs, summing to 23 min.", "r²SCAN single point (18 atoms, 45 k-points): 18 s on 4 vCPUs (Intel Xeon).", "Together these used 7.5 vCPU-hours.", "Its runs, timed or not, include those on the perfect crystal, but not any shared ones behind its element's energy."]}}